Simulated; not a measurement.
{"material": "amorphous Al₇₃Ti₂₂La₅ oxide", "family": "optical oxide films and glasses", "design": {"base": "Al", "second": "Ti", "second_percent": 22, "third": "La", "third_percent": 5, "fourth": null, "fourth_percent": 0}, "nominal_atomic_percent": {"Al": 27.97, "La": 1.92, "O": 61.69, "Ti": 8.43}, "method": "One cell of this glass, which learned potentials quenched from the melt and DFT then relaxed. One cell's values scatter about the glass's. Springs kept the hot anions from pairing. So fast a quench leaves more disorder than a real glass has, and the composition may really crystallise or unmix. VASP then calculated the cells in r²SCAN+rVV10 at one k-point, without spin. A cell counts as relaxed if no force is over 0.15 eV/Å. A learned potential proposes how the ions follow a strain or a field, and directions in which it slides are pinned. That can leave one cell's modulus a fifth too high. The moduli are Voigt's averages, an upper bound. Neighbours are counted within 1.32 times the cation's usual distance to its three nearest anions, and their means are over the cations. The mean bond length averages each kind of bond's median. The formation energy is from the elements' crystals and molecules, whose runs had their own cutoff and k-meshes, with no correction. The electrons' responses are plain r²SCAN's. The spectrum is of independent electrons on a finer mesh, with the empty bands raised by HSE06's shift. Tauc's line is fitted where α is 30,000 to 200,000 per cm, and no gap is given where it ends well below the cells' lowest transitions. The index is at 633 nm, from ε∞ in a finite field, with that spectrum's dispersion.", "check_against_measurements": {"summary": "Against measurements on dense films and bulk glasses of oxides and oxynitrides, this method's mean error, and its root-mean-square error in a change, were: density 1% low and 5% (45 cases); Young's modulus 18% low and 21% (29 cases); index 1% high and 3% (34 cases); dielectric constant κ 3% low and 37% (76 cases); Tauc gap 13% low and 23% (31 cases, and 1 with no value). Over amorphous materials of all sorts, they were 1% high and 2% for 50 bond lengths, and 1% high and 13% for 53 coordination numbers. No formation energy or thermal conductivity was compared.", "properties": {"density": {"bar": "met", "least_change_taken_as_resolved": "12%"}, "Young's modulus": {"bar": "missed, with an error in a change of 21% (23% among films), against a bar of 11% and 64% for predicting no change", "least_change_taken_as_resolved": "26%"}, "refractive index": {"bar": "missed, with an error in a change of 4.1% among films, against a bar of 3.5% and 19% for predicting no change", "least_change_taken_as_resolved": "7%"}, "dielectric constant κ": {"bar": "missed, with an error in a change of 37% (45% among films), against a bar of 15% and 90% for predicting no change", "least_change_taken_as_resolved": "57%"}, "Tauc gap": {"bar": "missed, with an error in a change of 23%, against a bar of 9% and 39% for predicting no change", "least_change_taken_as_resolved": "26%"}, "mean bond length": {"bar": "missed, with an error in a change of 2.7% among films, against a bar of 2% and 22% for predicting no change", "least_change_taken_as_resolved": "4%"}, "mean coordination number": {"bar": "missed, with an error in a change of 13% (15% among films), against a bar of 10% and 69% for predicting no change", "least_change_taken_as_resolved": "17%"}}}, "atoms_in_the_cell": {"Al": 28, "La": 2, "O": 61, "Ti": 8}, "density_g_per_cm3": 3.517, "youngs_modulus_gpa": 120.954, "mean_coordination": 4.842, "mean_bond_length_angstrom": 1.883, "formation_energy_ev_per_atom": -3.263, "bulk_modulus_gpa": 106.615, "shear_modulus_gpa": 46.133, "failures": [], "structure_from_the_learned_potential": {"cubic_cell_side_angstrom": 10.426, "positions_angstrom": {"Al": [[6.664, 4.261, 2.651], [2.598, 0.262, 9.654], [9.35, 3.637, 6.448], [3.541, 1.178, 1.593], [5.129, 1.487, 3.743], [9.736, 4.045, 2.028], [2.036, 7.521, 6.319], [5.387, 8.856, 10.27], [5.141, 6.065, 4.981], [3.7, 4.036, 3.407], [7.179, 5.501, 7.22], [4.295, 6.365, 0.964], [8.001, 8.193, 8.354], [0.281, 9.883, 8.742], [1.805, 0.345, 6.198], [5.807, 3.896, 8.777], [10.188, 6.332, 7.848], [8.248, 5.893, 4.258], [6.742, 7.176, 1.959], [3.342, 8.882, 4.181], [3.949, 3.384, 6.377], [1.753, 8.712, 1.44], [0.512, 5.118, 0.018], [9.798, 9.011, 6.143], [1.388, 2.488, 3.676], [2.401, 7.334, 9.36], [5.068, 7.185, 8.044], [4.554, 10.292, 7.79]], "La": [[9.022, 1.289, 3.846], [6.275, 9.082, 5.258]], "O": [[9.619, 9.4, 4.469], [4.521, 7.609, 4.465], [0.636, 5.322, 1.774], [4.332, 10.096, 9.53], [2.929, 0.602, 7.604], [0.012, 3.475, 5.001], [2.247, 3.128, 6.363], [6.75, 10.06, 0.244], [8.394, 2.216, 5.899], [5.983, 6.603, 6.449], [0.1, 2.545, 2.467], [1.925, 4.238, 3.743], [4.009, 4.725, 5.213], [9.892, 6.767, 3.757], [8.411, 5.161, 5.918], [0.014, 8.9, 1.563], [6.065, 5.586, 1.532], [2.137, 8.143, 3.097], [1.846, 6.348, 4.997], [4.216, 7.367, 9.682], [9.223, 9.119, 9.25], [0.817, 0.955, 9.507], [8.281, 10.071, 2.401], [3.233, 1.881, 10.412], [1.268, 3.722, 9.644], [2.31, 9.11, 5.629], [8.713, 1.234, 0.098], [2.386, 7.16, 0.813], [1.747, 9.028, 9.288], [9.381, 2.902, 8.143], [4.824, 2.195, 5.495], [8.175, 8.796, 6.713], [1.25, 1.097, 4.716], [7.503, 2.641, 2.084], [5.978, 5.601, 8.65], [6.096, 0.631, 7.302], [4.309, 10.305, 4.043], [6.474, 5.327, 4.157], [6.402, 8.191, 8.945], [8.168, 7.824, 1.149], [6.177, 2.763, 10.024], [8.478, 6.479, 8.163], [0.257, 10.28, 7.017], [3.732, 4.803, 0.125], [0.312, 7.665, 6.839], [5.261, 1.086, 1.889], [5.254, 7.973, 1.422], [5.256, 3.295, 3.156], [2.908, 6.819, 7.656], [6.647, 3.666, 7.211], [4.735, 8.742, 7.051], [3.552, 5.674, 2.605], [8.444, 4.744, 2.922], [0.717, 6.438, 9.334], [9.499, 4.058, 0.266], [4.186, 3.495, 8.123], [6.705, 0.98, 4.518], [2.587, 10.21, 1.125], [7.497, 7.537, 3.595], [0.254, 4.883, 7.058], [3.022, 2.258, 2.9]], "Ti": [[1.802, 6.222, 3.036], [6.606, 1.961, 6.23], [3.056, 3.502, 9.633], [6.789, 1.603, 0.787], [1.403, 4.513, 5.64], [9.32, 8.303, 2.976], [8.475, 9.641, 0.654], [9.942, 2.41, 9.695]]}}, "structure_relaxed_by_dft": {"cubic_cell_side_angstrom": 10.414, "positions_angstrom": {"Al": [[6.66, 4.258, 2.636], [2.602, 0.265, 9.642], [9.329, 3.632, 6.443], [3.558, 1.165, 1.592], [5.136, 1.489, 3.738], [9.703, 4.028, 2.019], [2.045, 7.508, 6.31], [5.389, 8.846, 10.261], [5.131, 6.072, 4.975], [3.711, 4.03, 3.406], [7.161, 5.497, 7.221], [4.288, 6.359, 0.959], [7.99, 8.184, 8.351], [0.282, 9.876, 8.74], [1.801, 0.352, 6.189], [5.785, 3.89, 8.781], [10.173, 6.324, 7.84], [8.232, 5.892, 4.256], [6.728, 7.154, 1.962], [3.326, 8.887, 4.171], [3.933, 3.381, 6.371], [1.745, 8.701, 1.431], [0.506, 5.112, 0.023], [9.793, 8.996, 6.141], [1.399, 2.481, 3.647], [2.401, 7.32, 9.353], [5.046, 7.182, 8.031], [4.554, 10.29, 7.788]], "La": [[9.034, 1.281, 3.852], [6.267, 9.079, 5.255]], "O": [[9.628, 9.392, 4.472], [4.495, 7.61, 4.462], [0.626, 5.309, 1.779], [4.333, 10.085, 9.525], [2.925, 0.605, 7.598], [10.404, 3.489, 4.971], [2.228, 3.126, 6.34], [6.75, 10.044, 0.249], [8.387, 2.211, 5.891], [5.982, 6.61, 6.436], [0.108, 2.539, 2.438], [1.931, 4.225, 3.731], [4.021, 4.714, 5.203], [9.87, 6.762, 3.77], [8.379, 5.145, 5.908], [0.009, 8.889, 1.558], [6.053, 5.571, 1.504], [2.134, 8.13, 3.087], [1.851, 6.334, 4.988], [4.21, 7.364, 9.681], [9.217, 9.104, 9.242], [0.827, 0.959, 9.503], [8.275, 10.051, 2.407], [3.237, 1.877, 10.405], [1.253, 3.709, 9.647], [2.294, 9.102, 5.619], [8.706, 1.232, 0.104], [2.372, 7.141, 0.815], [1.746, 9.017, 9.285], [9.383, 2.894, 8.132], [4.822, 2.189, 5.501], [8.168, 8.775, 6.705], [1.245, 1.103, 4.703], [7.515, 2.646, 2.088], [5.945, 5.596, 8.631], [6.097, 0.637, 7.317], [4.279, 10.316, 4.03], [6.456, 5.35, 4.124], [6.39, 8.184, 8.928], [8.151, 7.797, 1.135], [6.161, 2.76, 10.027], [8.463, 6.466, 8.16], [0.257, 10.27, 7.014], [3.715, 4.803, 0.105], [0.32, 7.649, 6.831], [5.278, 1.079, 1.891], [5.247, 7.964, 1.425], [5.269, 3.287, 3.168], [2.922, 6.808, 7.648], [6.646, 3.657, 7.222], [4.722, 8.743, 7.041], [3.555, 5.664, 2.593], [8.431, 4.762, 2.905], [0.725, 6.421, 9.317], [9.47, 4.059, 0.257], [4.174, 3.483, 8.112], [6.7, 0.969, 4.52], [2.586, 10.196, 1.127], [7.496, 7.546, 3.587], [0.244, 4.873, 7.051], [3.039, 2.259, 2.89]], "Ti": [[1.804, 6.208, 3.02], [6.6, 1.956, 6.233], [3.039, 3.489, 9.617], [6.807, 1.599, 0.786], [1.374, 4.513, 5.618], [9.316, 8.3, 2.985], [8.471, 9.596, 0.662], [9.936, 2.402, 9.692]]}}, "run_times": ["melt and quench on the learned potential PET-MAD-S 1.6 (with VASP's single points, to correct its pressure), 6 runs (99 to 102 atoms): 8,140 to 8,515 s each on 4 vCPUs (AMD EPYC).", "r²SCAN+rVV10 relaxation in VASP, 6 runs (99 to 102 atoms): 578 to 3,142 s each on 16 vCPUs (AMD EPYC).", "r²SCAN response to a field in VASP, 4 runs (99 to 102 atoms): 1,748 to 2,635 s each on 16 vCPUs (AMD EPYC).", "r²SCAN+rVV10 force constants in VASP, 4 runs (99 to 102 atoms): 700 to 1,117 s each on 16 vCPUs (AMD EPYC).", "r²SCAN+rVV10 elastic constants in VASP, 6 runs (99 to 102 atoms): 1,018 to 1,874 s each on 16 vCPUs (AMD EPYC).", "HSE06 levels in VASP, 4 runs (99 to 102 atoms): 130 to 306 s each on 16 vCPUs (AMD EPYC, Intel Xeon).", "r²SCAN optical spectrum in VASP, 4 runs (99 to 102 atoms): 701 to 846 s each on 16 vCPUs (AMD EPYC)."]}